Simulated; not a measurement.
{"formula": "Pd4Se", "space_group": "P-42_1c", "property": "orbital make-up of the electronic states", "method": {"name": "r²SCAN, with Löwdin's projections of the states", "program": "our DFT code", "known_error": "In our tests on 61 crystals, our DFT code and VASP agreed within 0.05 eV on a centre and 1 point on a share nine times in ten, but another choice of orbitals often changes a share by 10 to 60% of itself, and typically moves a centre by 0.1 eV, or by 0.3 for an early metal's d and 0.7 for a metal's p."}, "notes": ["Our DFT code projects the states on free atoms' orbitals, made orthogonal by Löwdin's method, and our own script averages over energy, so counts and shares are approximate.", "A shell's centre is the mean energy of the middle 80% of its filled states, over all its element's atoms, and its marks are the means around their 10% and 90% points. Its count includes its share of the bonds, so a formally empty shell has one too.", "Energies are from the Fermi level, and states are counted down to −12 eV, or −17 for Se 4p. A shell may have gaps between its marks, so its centre is a mean and needn't be a level. Weight in a distant band can pull a mark far out, and the centre too.", "Densities of states are of both spins, and are converged to about 5%, except beside narrow peaks and in dips. Those at the Fermi level are averaged over about 0.1 eV, so beside a steep edge they take in its tail.", "The rest of the states lies in shells that aren't named, such as most elements' outer s, or in no orbital, as between the atoms. Most metals' empty p shells aren't projected on, so their neighbours' counts and shares take in part of that weight.", "These states are calculated without spin–orbit coupling, which would split Se 4p."], "structure": {"cell": {"a": 5.273, "c": 5.689}, "sites": [["Pd", "8e", 0.1296, 0.2681, 0.3441], ["Se", "2a", 0, 0, 0]], "relaxed_in": "r²SCAN", "starting_structure": "a calculated one from the Materials Project"}, "values": {"filled_shells": {"Pd 4d": {"electrons_per_atom": 9.3, "centre_eV": -2.53, "lower_mark_eV": -4.6, "upper_mark_eV": -0.9}, "Se 4p": {"electrons_per_atom": 4.1, "centre_eV": -6.03, "lower_mark_eV": -7.3, "upper_mark_eV": -1.5}}, "states_at_the_fermi_level_per_eV_per_atom": 0.45, "mean_states_per_eV_per_atom_in_ranges_from_the_fermi_level": {"−1.5 to 0 eV": 1.44, "−0.3 to 0 eV": 0.5, "0 to 0.3 eV": 0.41, "0 to 1.5 eV": 0.29}, "shares_at_the_fermi_level_percent": {"Pd 4d": 72, "Se 4p": 16, "the rest": 12}, "states_at_the_fermi_level_per_eV_per_atom_of_its_element": {"Pd 4d": 0.4, "Se 4p": 0.36}}, "ground_state": {"method": "r²SCAN", "program": "our DFT code", "energy_above_hull_meV_per_atom": 0, "magnetic_order": "none"}, "notes_on_the_results": {"notes": ["Within 1.5 eV of the Fermi level the density of states, per eV and atom and averaged over about 0.1 eV, is highest (2.30) at −1.10 eV. Within 1.5 eV of the Fermi level it is lowest (0.072) at +1.25 eV."]}, "run_times": {"this_property": ["Our DFT code, r²SCAN single point with density of states (10 atoms, 294 k-points, 2,028-point k-mesh for the density of states): 20 s on 16 vCPUs (AMD EPYC)."]}}